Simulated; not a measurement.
{"formula": "C15H17ClCuN2O2", "space_group": "P-1", "property": "effective masses", "method": {"name": "r²SCAN+rVV10 without spin–orbit coupling or phonons, as the bare bands' conductivity masses, averaged over each edge's carriers at 300 K", "program": "The DFT code and BoltzTraP2 26.3.1"}, "notes": ["A carrier's mass is the harmonic mean over directions.", "The distance to the next band is the least at one k-point, among the states within 0.1 eV of the edge.", "The moments are held in their order, which a real crystal may have lost at 300 K. Another order, even of nearly the same energy, can halve or double a heavy mass.", "Values are capped at 50 mₑ. A heavier mass is only rough, and the interpolation's noise can make it far too light.", "Coordinates of k are in the reciprocal axes of the conventional cell.", "The remaining notes are on the crystal's structure and ground state.", "r²SCAN binds monovalent Cu in oxides too weakly against divalent Cu and the metal, by about 0.1 eV for each Cu atom in our test against measurement. So it makes Cu₂O unstable against CuO and Cu, though the real one is stable. r²SCAN binds monovalent Cu in halides too weakly against divalent Cu and the metal, by 0.3 to 0.5 eV for each Cu atom in our tests against measurement. So it makes the real CuCl, CuBr and CuI unstable, and halides with less Cu too stable.", "Without a U, the gap in r²SCAN+rVV10 of a compound with moments on an open d shell can be several times too narrow.", "r²SCAN+rVV10 can choose the wrong magnetic order, or give one to a crystal that really has none."], "caution": "Some of these results are doubtful; see the notes after them.", "values": {"electron_mass_mₑ": "over 50", "electron_masses_by_direction_mₑ": {"along b": 26, "at 11° from c": "over 50", "normal to the bc plane": "over 50"}, "electron_density_of_states_mass_mₑ": 16, "effective_density_of_conduction_states_at_300_K_per_cm3": 1.6e+21, "conduction_bottom_at": "zone-boundary point k = (0.5, 0, 0)", "distance_to_the_next_conduction_band_of_its_spin_eV": 0.77, "hole_mass_mₑ": 27, "hole_masses_by_direction_mₑ": {"along [10−1]": 18, "at 28° from [101]": 19, "normal to the ac plane": "over 50"}, "hole_density_of_states_mass_mₑ": 14, "effective_density_of_valence_states_at_300_K_per_cm3": 1.4e+21, "valence_top_at": "zone-boundary point k = (0.5, −0.5, 0)", "distance_to_the_next_valence_band_of_its_spin_eV": 0.01}, "structure": {"cell": {"a": 7.039, "b": 8.918, "c": 11.661, "alpha": 101.93, "beta": 101.07, "gamma": 92.8}, "sites": [["N", "2i", 0.1163, 0.3531, 0.2473], ["N", "2i", 0.1943, 0.3565, 0.0385], ["H", "2i", 0.0422, 0.2631, 0.5019], ["H", "2i", 0.0086, 0.155, -0.0023], ["H", "2i", 0.084, -0.001, 0.3854], ["H", "2i", 0.0736, 0.4861, 0.404], ["H", "2i", 0.14, 0.9699, 0.1806], ["H", "2i", 0.2514, 0.2616, 0.8734], ["H", "2i", 0.2587, 0.1273, 0.0325], ["H", "2i", 0.2809, -0.0226, 0.6085], ["H", "2i", 0.2897, 0.6291, 0.5634], ["H", "2i", 0.3318, 0.3837, 0.7363], ["H", "2i", 0.3526, 0.8971, 1], ["H", "2i", 0.418, 0.8757, 0.7981], ["H", "2i", 0.3892, 0.1528, 0.5889], ["H", "2i", 0.4369, 0.8198, 0.2105], ["H", "2i", 0.4678, 0.5016, 0.5941], ["H", "2i", 0.4699, 0.2972, 0.3749], ["H", "2i", 0.5326, -0.0015, 0.608], ["Cu", "2i", 0.1798, 0.5234, 0.17], ["C", "2i", 0.0692, 0.2453, 0.4117], ["C", "2i", 0.0901, 0.0996, 0.3472], ["C", "2i", 0.0842, 0.369, 0.3586], ["C", "2i", 0.1208, 0.0826, 0.2315], ["C", "2i", 0.13, 0.212, 0.1831], ["C", "2i", 0.1486, 0.2036, 0.0564], ["C", "2i", 0.2431, 0.3672, 0.9389], ["C", "2i", 0.2895, 0.508, 0.906], ["C", "2i", 0.2938, 0.655, 0.9835], ["C", "2i", 0.3355, 0.498, 0.7923], ["C", "2i", 0.3443, 0.785, 0.9403], ["C", "2i", 0.3803, 0.6267, 0.7505], ["C", "2i", 0.3829, 0.7714, 0.8272], ["C", "2i", 0.4112, 0.0583, 0.6357], ["C", "2i", 0.4193, 0.6138, 0.6272], ["O", "2i", 0.254, 0.6767, 0.0904], ["O", "2i", 0.4438, 0.1112, 0.7619], ["Cl", "2i", 0.1674, 0.7141, 0.3272]], "relaxed_in": "r²SCAN+rVV10", "starting_structure": "a measured one from the Crystallography Open Database"}, "ground_state": {"method": "r²SCAN+rVV10", "program": "dft", "energy_above_hull_meV_per_atom": 193, "magnetic_order": "antiferromagnetic", "kind_of_order_is_decided_in_this_method": false}, "notes_on_the_results": {"notes": ["Electrons, whose edge lies at the zone-boundary point k = (0.5, 0, 0): 26.1 mₑ along b, 510 at 11° from c and 26000 normal to the bc plane, with a harmonic mean of 74. Their density-of-states mass, with all bands and valleys, is 15.8 mₑ. At the edge's own wavevector, the next band of its spin lies 0.87 eV higher. Among the states within 0.1 eV of the edge, that vertical distance falls to about 0.77 eV.", "The valence band comes within 0.02 eV of its top at the zone-boundary point k = (0.5, 0, 0) too.", "Holes, whose edge lies at the zone-boundary point k = (0.5, −0.5, 0): 18.0 mₑ along [10−1], 19.2 at 28° from [101] and over 210 normal to the ac plane, with a harmonic mean of 26.7. Their band comes within 0.02 eV of that edge at the zone-boundary point k = (0.5, 0, 0), where the gap counts as direct. Their density-of-states mass, with all bands and valleys, is 14.3 mₑ. At the edge's own wavevector, the next band of its spin lies 0.08 eV lower. Among the states within 0.1 eV of the edge, that vertical distance falls to about 0.01 eV.", "The gap of these bands, 1.58 eV, is well under HSE06's, 3.00, but HSE06 can overstate the gaps of such compounds, so either may be the nearer.", "The remaining notes are on the crystal's structure and ground state.", "Its volume ends 8% smaller than in the measured structure from which it began. The calculation leaves out thermal and zero-point expansion.", "The magnetic order is undecided, since the lowest states are too close to rank with confidence."], "on_the_method": {"known_error": "We have no test on magnets or on crystals of molecules or on bands as narrow as its electrons' and holes', whose masses depend strongly on the functional, and whose real carriers often hop as small polarons."}}, "run_times": {"this_property": ["r²SCAN+rVV10 single point with band energies, 5 runs (76 atoms, 72 k-points, spin-polarised): from 89 s (bands at 1 k-point) to 14 min (bands at 320 k-points) on 16 vCPUs, summing to 27 min.", "BoltzTraP2, band interpolation and Boltzmann transport (76 atoms, 8 bands, 165 irreducible k-points): 3 s on 4 vCPUs (AMD EPYC).", "Together these used 7.1 vCPU-hours."]}}